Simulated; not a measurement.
{"formula": "C14H8N6O2", "space_group": "P2_1/c", "property": "electric field gradients and quadrupole couplings", "method": {"name": "r²SCAN+rVV10", "program": "dft", "known_error": "In our tests on 74 crystals, 83 quadrupole couplings of various elements lay typically 10% from the measured ones, and within 25% four times in five, though small ones can be far off."}, "notes": ["The gradients are for atoms at rest. Vzz is the tensor's principal value of largest size. A coupling is the size of eQVzz/h, for the isotope's tabulated quadrupole moment Q (Stone, IAEA, INDC(NDS)-0833, 2021). A site's number counts its element's sites in the structure's order.", "Our tests had no ²H, and no ¹⁴N in a molecule. Where water or a CH₃, NH₃ or NH₄ group turns, a measured coupling is an average, and can be far smaller."], "caution": "The crystal's structure or ground state is in some doubt; see the notes after the results.", "values": {"sites": {"C1": {"Vzz_1e21_V_per_m2": 3.3, "asymmetry": 0.26}, "C2": {"Vzz_1e21_V_per_m2": 2.85, "asymmetry": 0.54}, "C3": {"Vzz_1e21_V_per_m2": 2.56, "asymmetry": 0.58}, "C4": {"Vzz_1e21_V_per_m2": 2.63, "asymmetry": 0.19}, "C5": {"Vzz_1e21_V_per_m2": 3.24, "asymmetry": 0.61}, "C6": {"Vzz_1e21_V_per_m2": 2.22, "asymmetry": 0.41}, "C7": {"Vzz_1e21_V_per_m2": -3.86, "asymmetry": 0.53}, "H1": {"Vzz_1e21_V_per_m2": 2.79, "asymmetry": 0.07, "isotope": "2H", "quadrupole_coupling_size_MHz": 0.193, "highest_NQR_line_MHz": 0.148}, "H2": {"Vzz_1e21_V_per_m2": 2.94, "asymmetry": 0.04, "isotope": "2H", "quadrupole_coupling_size_MHz": 0.203, "highest_NQR_line_MHz": 0.155}, "H3": {"Vzz_1e21_V_per_m2": 2.96, "asymmetry": 0.05, "isotope": "2H", "quadrupole_coupling_size_MHz": 0.204, "highest_NQR_line_MHz": 0.156}, "H4": {"Vzz_1e21_V_per_m2": 2.83, "asymmetry": 0.09, "isotope": "2H", "quadrupole_coupling_size_MHz": 0.196, "highest_NQR_line_MHz": 0.151}, "O": {"Vzz_1e21_V_per_m2": 13.5, "asymmetry": 0.05, "isotope": "17O", "quadrupole_coupling_size_MHz": 8.35, "highest_NQR_line_MHz": 2.5}, "N1": {"Vzz_1e21_V_per_m2": -9.76, "asymmetry": 0.34, "Vzz_axis": "at 56° to its shortest bond (to C)", "isotope": "14N", "quadrupole_coupling_size_MHz": 4.83, "highest_NQR_line_MHz": 4.03}, "N2": {"Vzz_1e21_V_per_m2": -12.1, "asymmetry": 0.2, "Vzz_axis": "at 49° to its shortest bond (to C)", "isotope": "14N", "quadrupole_coupling_size_MHz": 6.0, "highest_NQR_line_MHz": 4.8}, "N3": {"Vzz_1e21_V_per_m2": -10.2, "asymmetry": 0.13, "Vzz_axis": "at 69° to its shortest bond (to N)", "isotope": "14N", "quadrupole_coupling_size_MHz": 5.04, "highest_NQR_line_MHz": 3.94}}}, "structure": {"cell": {"a": 8.677, "b": 4.911, "c": 13.952, "beta": 99.92}, "sites": [["C", "4e", 0.0557, 0.0936, 0.4826], ["C", "4e", 0.0876, 0.08, 0.3872], ["C", "4e", 0.223, 0.0517, 0.0085], ["C", "4e", 0.2816, 0.6976, 0.671], ["C", "4e", 0.2967, 0.6486, 0.5763], ["C", "4e", 0.3768, 0.5748, 0.2017], ["C", "4e", 0.4455, 0.5022, 0.1246], ["H", "4e", 0.032, 0.5699, 0.8355], ["H", "4e", 0.2126, 0.5775, 0.7127], ["H", "4e", 0.391, 0.4755, 0.2715], ["H", "4e", 0.4726, 0.6544, 0.8871], ["O", "4e", 0.3974, 0.6675, 0.0474], ["N", "4e", 0.1229, 0.2195, 0.0435], ["N", "4e", 0.1831, 0.2431, 0.8565], ["N", "4e", 0.2538, 0.0546, 0.9174]], "relaxed_in": "r²SCAN+rVV10", "starting_structure": "a measured one from the Crystallography Open Database"}, "ground_state": {"method": "r²SCAN+rVV10", "program": "dft", "energy_above_hull_meV_per_atom": 385, "magnetic_order": "none"}, "notes_on_the_results": {"notes": ["By Löwdin's projections, N1's p orbital along the axis of Vzz holds 1.61 electrons, and the two across it 1.13 each on average; N2's p orbital along the axis of Vzz holds 1.60 electrons, and the two across it 1.05 each on average; N3's p orbital along the axis of Vzz holds 1.58 electrons, and the two across it 1.09 each on average. These counts move charge from anions to cations, so they compare only between sites with like neighbours, and to about 0.03 electron. In our tests such counts followed large changes of a gradient, but not always those of about 10%.", "The remaining notes are on the crystal's structure and ground state.", "Its volume ends 7% smaller than in the measured structure from which it began. The calculation leaves out thermal and zero-point expansion.", "In our tests on crystals of molecules, so narrow a gap in r²SCAN+rVV10 was typically 25 to 40% narrower than HSE06's, which may itself be too narrow."]}, "run_times": {"this_property": ["r²SCAN+rVV10 single point with electric field gradients (60 atoms, 80 k-points): 21 s on 16 vCPUs (AMD EPYC).", "r²SCAN+rVV10 single point (60 atoms, 80 k-points): 41 s on 16 vCPUs (Intel Xeon).", "Together these used 17 vCPU-minutes."]}}